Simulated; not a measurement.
{"formula": "MgPtF6", "space_group": "R-3", "property": "electric field gradients and quadrupole couplings", "method": {"name": "r²SCAN", "program": "dft", "known_error": "In our tests on 74 crystals, 83 quadrupole couplings of various elements lay typically 10% from the measured ones, and within 25% four times in five, though small ones can be far off."}, "notes": ["The gradients are for atoms at rest. Vzz is the tensor's principal value of largest size. A coupling is the size of eQVzz/h, for the isotope's tabulated quadrupole moment Q (Stone, IAEA, INDC(NDS)-0833, 2021).", "Spin–orbit coupling is left out, which can move the gradients at and beside Pt. In our tests it moved some heavy elements' by next to nothing, and Bi's in Bi₂Se₃ by over half.", "The remaining notes are on the crystal's structure and ground state.", "In our tests on compounds of Rh, Ir, Pd, Pt or Au with oxygen or a halogen, the gap in r²SCAN was typically 30 to 50% narrower than HSE06's, which may itself be too wide.", "With spin–orbit coupling a gap in r²SCAN is usually too narrow, so it needn't be nearer the real one than the gap without."], "values": {"sites": {"Mg": {"Vzz_1e21_V_per_m2": -0.22, "asymmetry": 0.0, "Vzz_axis": "along c", "isotope": "25Mg", "quadrupole_coupling_size_MHz": 1.06, "highest_NQR_line_MHz": 0.318}, "Pt": {"Vzz_1e21_V_per_m2": null}, "F": {"Vzz_1e21_V_per_m2": 22.0, "asymmetry": 0.13}}}, "structure": {"cell": {"a": 4.985, "c": 13.666}, "sites": [["Mg", "3a", 0, 0, 0], ["Pt", "3b", 0, 0, 0.5], ["F", "18f", 0.0056, 0.3627, 0.2494]], "relaxed_in": "r²SCAN", "starting_structure": "a calculated one, made by putting other elements into a structure from the Materials Project or the Crystallography Open Database and relaxing it with the learned potential PET-OMat"}, "ground_state": {"method": "r²SCAN", "program": "dft", "energy_above_hull_meV_per_atom": 0, "magnetic_order": "none"}, "notes_on_the_results": {"notes": ["In 10²¹ V/m², Vzz comes out as +0.3 (asymmetry 0.00) at Pt. That isn't given as a value, since it's what is left of large parts that cancel, on which our codes have disagreed."]}, "run_times": {"this_property": ["r²SCAN single point with electric field gradients (8 atoms, 432 k-points): 7 s on 4 vCPUs (AMD EPYC)."]}}